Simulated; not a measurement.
{"fragment": "CHCHC", "formula": "C3H2", "face": "C54-TiSi₂(111)", "about": "Part of a network of reactions for the thermal atomic layer deposition of TiSi2 on itself. The slab was cut from the crystal at rev-vdW-DF2's lattice (a = 4.805, b = 8.267, c = 8.541 Å), and is 6.9 Å thick, with its lowest 42% of atoms held and Si outermost. In rev-vdW-DF2 it had the lowest surface energy of 26 endings of 9 low-index faces that aren't polar, each in its smallest cell, at chemical potentials midway between those of the film's equilibria with its two neighbouring solids. In rev-vdW-DF2's tests of this slab with Cl, CO and an adatom, a finer k-mesh than the energies' moved an energy of adsorption by up to 0.01 eV (1.1%), a wider cell (where the site was the same) by 0.006 eV (0.5%), and more held layers by 0.04 eV (3.5%), where the percentages are of those energies' mean size. The film is taken to be this form of the crystal, though it may grow in another, or be amorphous.", "method": "Plane-wave PAW DFT. rev-vdW-DF2 made the structures and vibrations, from starts that learned potentials proposed, and r²SCAN+rVV10, optB88-vdW and RPBE are single points on those structures. optB88-vdW is close kin to rev-vdW-DF2, so their agreement shows little, and RPBE has no dispersion, so it binds large fragments too weakly. A star marks what is adsorbed. Each fragment is alone in its cell on a clean face, where a film that grows is crowded and rough. Energies are electronic, with no zero-point energy unless they say so. The slab is Ti24Si48, with its lowest 30 atoms held, in a cell of 1.36 nm² by 22.5 Å, with a dipole correction. Its k-mesh is 2×2 shifted for structures and 3×3 for energies, which are extrapolated from a Gaussian smearing of 0.2 eV. Each energy had a search for lower electronic states. rev-vdW-DF2's also tested for a magnet, and the other methods have spin only where it found one. Free molecules and solids were relaxed in rev-vdW-DF2 too, in cells and meshes of their own, and each method has one cutoff for them and the slab. Atoms count as bonded within 1.22 times the sum of their covalent radii plus 0.1 Å, and hollows of different stacking aren't told apart. Wavenumbers are with the slab held still, so by the reduced mass the stretch of a bond to one of its atoms is too low, by up to about half where that atom is much the lighter.", "search": "The learned potential PET-MAD relaxed 112 starts, which were made by docking it at random sites. It then tried 64 changes to the lowest. Another learned potential relaxed 144 more starts. DFT relaxed 2 of the proposed structures.", "known_errors": ["Against 9 binding energies of H, O and small molecules on Ru, Rh and Ir, derived from measurements, the mean absolute error was 0.33 eV (29% of the mean size) in rev-vdW-DF2, 0.49 (43%) in r²SCAN+rVV10, 0.33 (29%) in optB88-vdW and 0.29 (25%) in RPBE. In rev-vdW-DF2, all of them were too strong. RPBE's error is mostly that of NH₃ and two alkanes, which it binds too weakly or not at all. In rev-vdW-DF2, 7 differences between them of over 0.2 eV (0.61 on average) were 25% off, and 100% had the right sign. So rev-vdW-DF2 missed our pass mark (0.2 eV and 25%, with differences under 50% off and 85% right in sign). Trends between faces are barely tested. No measured case had a halogen, a precursor or a large ligand, or was on Mo or a compound.", "A random 75 early fragments were searched again, about three times as hard and from another seed. In rev-vdW-DF2 that found a state over 0.1 eV lower (3% of a mean formation energy) in 6 of them, by at most 0.8 eV. The larger ones among them had had about 50 to 65 starts on PET-MAD, where later ones have 112."], "first_starts_that_became_something_else_on_PET-MAD": {"cyclo[CCHCH]*": 5}, "formation_energy_eV": {"reaction": "3 CH4(g) → CHCHC* + 5 H2(g)", "rev-vdW-DF2": 3.59, "r²SCAN+rVV10": 4.09, "optB88-vdW": 3.62, "RPBE": 4.72, "range": "1.13 eV, 28% of their mean size (0.50 eV without RPBE)", "signs": "agree"}, "in_rev-vdW-DF2": {"bonded": "C to 2 Si and 2 Ti; C to 1 Si and 1 Ti", "bonds_to_the_slab_Å": {"C1–Si(s)": [1.9, 1.99], "C1–Ti(s)": [2.3, 2.43], "C4–Si(s)": [1.83], "C4–Ti(s)": [2.31]}, "own_bonds_Å": {"C1–C2": 1.44, "C2–H3": 1.1, "C2–C4": 1.43, "C4–H5": 1.1}, "bader_charge_e": -2.57, "bader_charges_e": {"C1": -1.59, "C2": -0.06, "H3": 0.03, "C4": -1.0, "H5": 0.05}, "work_function_eV": {"clean": 4.68, "with_it": 4.53}, "d_band_centre_of_the_bonded_atoms_when_clean_eV": 1.1, "largest_move_of_a_slab_atom_Å": 0.68, "wavenumbers_cm-1": "191 269 346 439 466 565 601 683 859 984 1174 1230 1337 2930 3022", "poses_and_their_eV_above_it_on_the_structures_mesh": [["C to 2 Si and 2 Ti; C to 1 Si and 1 Ti", 0.0], ["C to 2 Si and 1 Ti; C to 1 Ti; C to 1 Si and 1 Ti", 0.24]], "structure_Å": "C1 0.00 0.00 0.20; C2 1.25 0.18 0.88; H3 1.36 1.10 1.48; C4 2.38 -0.70 0.97; H5 3.10 -0.49 1.77; Ti(s) 0.82 0.69 -1.83; Ti(s) -2.13 -0.12 -0.96; Si(s) -0.16 -1.70 -0.65; Si(s) -0.78 1.83 0.13; Ti(s) 3.62 -0.13 -0.90; Si(s) 2.35 -2.34 0.15"}, "run_times": ["a search for a fragment's poses with the learned potential PET-MAD (77 atoms): 470 s on 16 vCPUs (AMD EPYC).", "relaxations with a learned potential, and not DFT (77 atoms): 18 s on one shared H100.", "rev-vdW-DF2 relaxation of a slab, 3 runs (72 to 77 atoms): 25 to 92 s each on 16 vCPUs (AMD EPYC).", "rev-vdW-DF2 single point on a slab, with a search for lower electronic states, 3 runs (72 to 77 atoms): 15 to 344 s each on 16 vCPUs (AMD EPYC).", "r²SCAN+rVV10 single point on a slab, with a search for lower electronic states, 2 runs (72 to 77 atoms): 68 to 167 s each on 16 vCPUs (AMD EPYC).", "optB88-vdW single point on a slab, with a search for lower electronic states, 2 runs (72 to 77 atoms): 23 to 73 s each on 16 vCPUs (AMD EPYC, Intel Xeon).", "RPBE single point on a slab, with a search for lower electronic states, 2 runs (72 to 77 atoms): 31 to 44 s each on 16 vCPUs (AMD EPYC).", "rev-vdW-DF2 force constants of an adsorbate by finite differences in the DFT code (77 atoms): 561 s on 16 vCPUs (AMD EPYC)."]}